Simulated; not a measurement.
{"formula": "Hg2SnSe4", "space_group": "I-4", "property": "refractive index and optical absorption", "method": {"name": "r²SCAN+rVV10 by independent particles, moved to HSE06's gap, without excitons, local fields, phonons or spin–orbit coupling", "program": "dft", "known_error": "In our tests on 54 crystals with direct gaps over 1.2 eV, it missed the refractive index measured below the gap by 3% on average, while Abbe numbers were about a quarter too high, and absorption near the edge was often only half the measured."}, "notes": ["If p, d or f levels of Hg form a band edge, spin–orbit coupling mixes them, which can shrink the spread between polarisations.", "The onsets share the error of HSE06's gap. In our tests on 150 semiconductors to which it gave 1 to 4 eV, HSE06 missed the measured gap by 0.3 eV on average, and was up to about 1 eV too narrow in ionic ones.", "The remaining notes are on the crystal's structure and ground state.", "Without spin–orbit coupling, a narrow gap in r²SCAN+rVV10 of a compound of Sb, Te, Hg or Tl can be too wide as well as too narrow.", "With spin–orbit coupling a gap in r²SCAN+rVV10 is usually too narrow, so it needn't be nearer the real one than the gap without."], "caution": "Some of these results are doubtful; see the notes after them.", "values": {"refractive_index_at_long_wavelengths": 3.01, "electronic_permittivity": 9.07, "refractive_index_at_589_nm": 3.33, "birefringence_at_long_wavelengths": 0.037, "birefringence_at_589_nm": 0.001, "abbe_number": null, "onset_of_direct_absorption_at_1_per_μm_eV": 1.05, "onset_above_band_gap_eV": 0.05, "onset_of_direct_absorption_at_10_per_μm_eV": 2.31, "direct_absorption_at_589_nm_per_μm": 7.9, "efficiency_of_an_ideal_solar_cell_0.5_μm_thick_by_direct_absorption_percent": 29.7}, "structure": {"cell": {"a": 5.821, "c": 11.62}, "sites": [["Hg", "2a", 0, 0, 0], ["Hg", "2c", 0, 0.5, 0.25], ["Sn", "2b", 0, 0, 0.5], ["Se", "8g", 0.2069, 0.2734, 0.637]], "relaxed_in": "r²SCAN+rVV10", "starting_structure": "a measured one from the Crystallography Open Database"}, "ground_state": {"method": "r²SCAN+rVV10", "program": "dft", "energy_above_hull_meV_per_atom": 12, "magnetic_order": "none"}, "notes_on_the_results": {"notes": ["Every transition is moved up by 0.45 eV, which makes the least direct gap 1.01 eV, as in HSE06. That is also its band gap.", "The transition across r²SCAN+rVV10's least direct gap, at Γ, is allowed: its Kane energy 2|p|²/m is 5.20 eV, as a mean over polarisations (7.8 across c and 0.00 along c). That is summed over the 2 transitions within about 0.03 eV of the lowest. Another strong transition lies only 0.14 eV higher, and isn't counted.", "Some polarisation reaches 1 per μm at 1.03 eV, and at 1.17 eV all of them do, a spread of 0.14 eV. By axis, it is first reached at 1.03 eV across c and 1.17 eV along c.", "Up to 8 eV, the mean ε₂, smoothed, has peaks of 9.5 at 3.4 eV, 8.6 at 4.6 eV, 8.8 at 5.3 eV and 7.4 at 6.5 eV.", "Light of 589 nm lies above the direct gap, so the index there is the real part of a complex one, which we haven't tested and which can change fast with the wavelength. The mean index rises by 0.3873 from 656 to 486 nm, for an Abbe number of 6.0, which doesn't count, since the crystal absorbs at or near those wavelengths.", "Sunlight (AM1.5G) offers 47.7 mA/cm² above the band gap of 1.01 eV, of which a film 500 nm thick on a mirror, with no reflection at its front, absorbs 45.0. With only the radiative loss of a perfect absorber with that gap, a film's efficiency would be 29.7%.", "Spin–orbit coupling, which is left out, narrows the least direct gap by 0.14 eV, and may move the onsets by as much."]}, "run_times": {"this_property": ["HSE06 single point with band energies (7 atoms, 75 k-points, bands at 3 k-points): 26 s on 16 vCPUs (AMD EPYC).", "r²SCAN+rVV10 single point with independent-particle optics, 2 runs (7 atoms, 200 k-points): 46 s (1 k-point for the optics, 12 empty bands) and 9.5 min (36 empty bands) on 4 vCPUs (AMD EPYC).", "Together these used 48 vCPU-minutes."]}}